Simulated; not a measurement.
{"formula": "SrFeF4", "space_group": "C2/c", "property": "electric field gradients and quadrupole couplings", "method": {"name": "r²SCAN+U (U = 2.5 eV on Fe)", "program": "dft", "known_error": "In our tests on 74 crystals, none a known magnet or with a U, 83 quadrupole couplings lay typically 10% from the measured ones, but small ones can be far off, and in four salts with nearly degenerate d orbitals Fe's Mössbauer splittings were mostly 1.6 to 3 times too large."}, "notes": ["The gradients are for atoms at rest. Vzz is the tensor's principal value of largest size. A coupling is the size of eQVzz/h, for the isotope's tabulated quadrupole moment Q (Stone, IAEA, INDC(NDS)-0833, 2021). A site's number counts its element's sites in the structure's order.", "The gradients are those of the magnetic state, whose order, uneven filling of the orbitals or slight distortion can give a site a gradient or an asymmetry that the structure's symmetry forbids. Where it makes a site's atoms differ, the largest is given. An NQR line leaves out the hyperfine field of that order, which would split it.", "The remaining notes are on the crystal's structure and ground state.", "In our tests on five chlorides and bromides, the gap in r²SCAN with a U was up to 1.5 eV too narrow. We have tested no fluoride, whose gap may be several eV too narrow.", "r²SCAN+U can choose the wrong magnetic order, or give one to a crystal that really has none.", "With a U, an order of the d orbitals can distort a crystal far more than it really does."], "caution": "Some of these results are doubtful; see the notes after them.", "structure": {"cell": {"a": 7.277, "b": 11.537, "c": 5.376, "beta": 130.06}, "sites": [["Sr", "4e", 0, 0.1337, 0.25], ["Fe", "4e", 0, 0.5908, 0.25], ["F", "8f", 0.1381, 0.2926, 0.6337], ["F", "8f", 0.235, 0.472, 0.2185]], "relaxed_in": "r²SCAN+U (U = 2.5 eV on Fe)", "starting_structure": "a calculated one from the Alexandria database"}, "values": {"sites": {"Sr": {"Vzz_1e21_V_per_m2": 3.44, "asymmetry": 0.7, "Vzz_axis": "along c", "isotope": "87Sr", "quadrupole_coupling_size_MHz": 25.3, "highest_NQR_line_MHz": 4.05}, "Fe": {"Vzz_1e21_V_per_m2": 18.2, "asymmetry": 0.43}, "F1": {"Vzz_1e21_V_per_m2": 5.06, "asymmetry": 0.1}, "F2": {"Vzz_1e21_V_per_m2": -3.24, "asymmetry": 0.99}}}, "ground_state": {"method": "r²SCAN+U", "program": "dft", "energy_above_hull_meV_per_atom": 30, "magnetic_order": "ferromagnetic", "kind_of_order_is_decided_in_this_method": false}, "notes_on_the_results": {"notes": ["Where the asymmetry is near 1, Vzz's sign and axis say little.", "The remaining notes are on the crystal's structure and ground state.", "The crystal's relaxation began in space group I4_1/a with 12 atoms in the primitive cell, and didn't keep that symmetry.", "The magnetic order is undecided, since the lowest states are too close to rank with confidence.", "The gap depends on the order: in r²SCAN+U and on the same k-points, another state, with opposed spins and no net moment, has a gap that is 0.07 eV wider.", "The electrons with a U may settle in several states, and this is the lowest that a search found in this cell."]}, "run_times": {"this_property": ["r²SCAN+U single point with electric field gradients (12 atoms, 224 k-points, spin-polarised): 23 s on 16 vCPUs (AMD EPYC)."]}}